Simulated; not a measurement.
{"formula": "YMnRuC2", "space_group": "I-4m2", "property": "optical response and colour of a metal", "method": {"name": "r²SCAN", "program": "dft", "known_error": "In our tests on 21 metals, its reflectance near 633 nm missed the measured one by 4 percentage points in the median, but by 19 to 28 in copper, TiN and AuAl₂, and in an earlier test by 38 in VN."}, "notes": ["The spectrum is that of independent particles, without local fields or spin–orbit coupling. The free electrons' damping isn't calculated, but taken as 0.1 eV. The transitions between bands are smeared by 0.1 eV, and their lifetimes, which would smooth peaks and dips, are left out.", "A reflectance is a flat surface's at normal incidence, and the colour is that of its mirror reflection in daylight. They and ε are means over polarisations. The film is free-standing and has that mean ε, and the sunlight is AM1.5G. The sphere is far smaller than the wavelength, and a value for a range is a mean over photon energy.", "These are the figures of the magnetic order that is given, and can change much with that order. The plasma energy and colour can be far off if the moments are false.", "The lowest plasmon is taken as the first energy at which ε₁ rises through zero with an ε₂ under 2, or under 5 if that zero is sharp. The strongest peak of energy loss can lie far higher. Over 8 eV ε₁ often grazes zero, so the plasmon can be many eV wide, and another zero could have counted. Its energy hasn't been tested against measurement.", "The remaining notes are on the crystal's structure and ground state.", "r²SCAN can give a metal moments that are too large, or that the real one lacks, and can choose the wrong order."], "caution": "The crystal's structure or ground state is in some doubt; see the notes after the results.", "structure": {"cell": {"a": 3.529, "c": 10.253}, "sites": [["Y", "2a", 0, 0, 0], ["Mn", "2c", 0, 0.5, 0.25], ["Ru", "2d", 0, 0.5, 0.75], ["C", "4e", 0, 0, 0.3559]], "relaxed_in": "r²SCAN", "starting_structure": "a guess, made by putting other elements into a known structure and scaling its cell"}, "values": {"unscreened_plasma_energy_of_free_electrons_eV": 3.92, "least_unscreened_plasma_energy_over_polarisations_eV": 2.97, "polarisation_of_plasmon_and_onset": "across c", "lowest_plasmon_eV": 12.76, "interband_onset_eV": null, "reflectance_percent": {"450 nm": 45, "550 nm": 50, "633 nm": 51, "650 nm": 52}, "permittivity_at_633_nm": {"ε1": 2.8, "ε2": 19}, "interband_ε2": {"0.5 eV": 17, "0.75 eV": 18, "1 eV": 22, "1.25 eV": 30, "1.5 eV": 25, "2 eV": 19, "3 eV": 14, "5 eV": 9.5}, "colour_CIELAB": {"L*": 76, "a*": -1, "b*": 3, "C*": 4}, "sunlight_absorbed_by_an_opaque_piece_percent": 48, "daylight_through_a_10_nm_film_percent": 25, "width_of_hyperbolic_range_eV": 0.0, "absorption_of_a_small_sphere_in_water_um2_per_um3": {"400 to 700 nm": 16, "700 to 1350 nm": 4.7}, "mean_interband_ε2_from_800_to_2500_nm": 23}, "ground_state": {"method": "r²SCAN", "program": "dft", "energy_above_hull_meV_per_atom": 256, "magnetic_order": "ferromagnetic", "kind_of_order_is_decided_in_this_method": false}, "notes_on_the_results": {"notes": ["The free electrons' plasma energy is 3.92 eV (4.3 across c and 3.0 along c). The plasmon is given for light polarised across c, where the crystal conducts best. That polarisation's ε₁ first rises through zero at 0.76 eV, but with an ε₂ of 21 that is too damped to count as a plasmon. The lowest zero that is sharp, or has little loss, is the plasmon at 12.76 eV.", "Up to 8 eV, the mean ε₂ of the transitions between bands has local peaks of 30 at 1.3 eV and 11 at 5.4 eV. For light polarised across c, the ε₂ of the transitions between bands is already over 1 at 0.3 eV, the lowest energy that is looked at, so no onset is given. A clear window, in which it stays under 1 just above the plasmon, is looked for only where the plasmon lies under 5 eV.", "At 633 nm, by axis, ε is 4.4 + 21i across c and −0.51 + 15i along c.", "The absorption of a small sphere of it in water has no strong, clear peak between 0.5 and 5 eV, but rises to 37 μm² per μm³ by 5 eV. The sphere's plasmon needs ε₁ near −3.5 and a small ε₂.", "From 5.43 eV to 7.06 eV, ε₁ is negative for one polarisation and positive for another, and that is the widest of several such stretches. But to count as hyperbolic it has to be larger in size than ε₂ in both, and no such range is 0.05 eV wide. Within that stretch it comes nearest at 6.12 eV, where ε is −2.6 + 8.1i across c and 3.6 + 11i along c.", "The remaining notes are on the crystal's structure and ground state.", "The magnetic order is undecided, since the lowest states are too close to rank with confidence."]}, "run_times": {"this_property": ["r²SCAN single point with independent-particle optics (5 atoms, 1,568 k-points, 784-point k-mesh for the optics, 64 bands, k·p interpolation between the k-points, spin-polarised): 76 s on 4 vCPUs (AMD EPYC)."]}}